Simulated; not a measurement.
{"series": "surface segregation, as its sublattice changes (dopant: Si; crystal: AlAs; face: (110); cover: none)", "what_changes": "its sublattice", "about": "These values are gathered from the members' own records, and the series may have further members that aren't given here. A pair of members is compared in the methods that have both. The methods disagree on it if two put it in opposite orders, each by more than any stated margin, and it's otherwise too close to tell if one is within that margin. Signs are counted likewise. A percentage is null where the mean size is within the margin. Agreement between methods doesn't show that they're right.", "quantities": [{"quantity": "the segregation energy from a deep layer to the lowest site in the outermost layer of the atoms that it replaces, with any cover left in place, in eV", "methods_and_checks": ["Plane-wave PAW DFT on slabs in the DFT code, with no zero-point terms. The structures were relaxed with r²SCAN+rVV10, and any other method is a single point on those. This sort of step missed our check against measurements. Against 6 measured segregation enthalpies on Si(001) and Ge(001), r²SCAN+rVV10 was off by 0.29 eV on average (53% of their mean size), and too low in 4. On the same structures the error was 0.30 eV (53%) in HSE06-D3(BJ), 0.26 eV (47%) in rev-vdW-DF2, 0.28 eV (51%) in RPBE. Of 9 differences over 0.3 eV between those cases, r²SCAN+rVV10 had the right sign in 8, and was off by 0.39 eV (72%) on average. The references are all one laboratory's, from growth that may not have reached equilibrium, and no compound was checked. RPBE has no dispersion term, so can put a state that dispersion binds, as it does a large adsorbed molecule, far too high. The methods' agreement is therefore also counted without it. "], "members": [{"member": "anion sites", "note": "Its own record lists a doubt.", "r²SCAN+rVV10": -0.51, "HSE06-D3(BJ)": -0.77, "rev-vdW-DF2": -0.22, "RPBE": -0.18}, {"member": "cation sites", "note": "The program warned of one of its states in HSE06-D3(BJ).", "r²SCAN+rVV10": -0.84, "HSE06-D3(BJ)": -0.84, "rev-vdW-DF2": -0.65, "RPBE": -0.64}], "agreement": {"margin": 0.03, "all methods but RPBE": {"on_each_member's_sign": {"agree": 2, "disagree": 0}, "on_each_pair's_order": {"agree": 1, "disagree": 0}}, "all methods": {"on_each_member's_sign": {"agree": 2, "disagree": 0}, "on_each_pair's_order": {"agree": 1, "disagree": 0}}, "HSE06-D3(BJ) against r²SCAN+rVV10": {"on_each_member's_sign": {"agree": 2, "disagree": 0}, "on_each_pair's_order": {"agree": 1, "disagree": 0}, "mean_difference": -0.13, "mean_absolute_difference_as_percent_of_the_mean_size": 19.3, "mean_absolute_difference_in_changes_between_members_as_percent_of_their_mean_size": 78.8}, "rev-vdW-DF2 against r²SCAN+rVV10": {"on_each_member's_sign": {"agree": 2, "disagree": 0}, "on_each_pair's_order": {"agree": 1, "disagree": 0}, "mean_difference": 0.24, "mean_absolute_difference_as_percent_of_the_mean_size": 35.6, "mean_absolute_difference_in_changes_between_members_as_percent_of_their_mean_size": 30.3}, "RPBE against r²SCAN+rVV10": {"on_each_member's_sign": {"agree": 2, "disagree": 0}, "on_each_pair's_order": {"agree": 1, "disagree": 0}, "mean_difference": 0.265, "mean_absolute_difference_as_percent_of_the_mean_size": 39.3, "mean_absolute_difference_in_changes_between_members_as_percent_of_their_mean_size": 39.4}}}, {"quantity": "the segregation energy from a deep layer to the lowest site in the second outermost layer of the atoms that it replaces, with any cover left in place, in eV", "methods_and_checks": ["Plane-wave PAW DFT on slabs in the DFT code, with no zero-point terms. The structures were relaxed with r²SCAN+rVV10, and any other method is a single point on those. This sort of step missed our check against measurements. Against 6 measured segregation enthalpies on Si(001) and Ge(001), r²SCAN+rVV10 was off by 0.29 eV on average (53% of their mean size), and too low in 4. On the same structures the error was 0.30 eV (53%) in HSE06-D3(BJ), 0.26 eV (47%) in rev-vdW-DF2, 0.28 eV (51%) in RPBE. Of 9 differences over 0.3 eV between those cases, r²SCAN+rVV10 had the right sign in 8, and was off by 0.39 eV (72%) on average. The references are all one laboratory's, from growth that may not have reached equilibrium, and no compound was checked. RPBE has no dispersion term, so can put a state that dispersion binds, as it does a large adsorbed molecule, far too high. The methods' agreement is therefore also counted without it. "], "members": [{"member": "anion sites", "note": "Its own record lists a doubt.", "r²SCAN+rVV10": -0.24, "HSE06-D3(BJ)": -0.35, "rev-vdW-DF2": -0.12, "RPBE": -0.11}, {"member": "cation sites", "note": "The program warned of one of its states in HSE06-D3(BJ).", "r²SCAN+rVV10": -0.46, "HSE06-D3(BJ)": -0.47, "rev-vdW-DF2": -0.41, "RPBE": -0.42}], "agreement": {"margin": 0.03, "all methods but RPBE": {"on_each_member's_sign": {"agree": 2, "disagree": 0}, "on_each_pair's_order": {"agree": 1, "disagree": 0}}, "all methods": {"on_each_member's_sign": {"agree": 2, "disagree": 0}, "on_each_pair's_order": {"agree": 1, "disagree": 0}}, "HSE06-D3(BJ) against r²SCAN+rVV10": {"on_each_member's_sign": {"agree": 2, "disagree": 0}, "on_each_pair's_order": {"agree": 1, "disagree": 0}, "mean_difference": -0.06, "mean_absolute_difference_as_percent_of_the_mean_size": 17.1, "mean_absolute_difference_in_changes_between_members_as_percent_of_their_mean_size": 45.5}, "rev-vdW-DF2 against r²SCAN+rVV10": {"on_each_member's_sign": {"agree": 2, "disagree": 0}, "on_each_pair's_order": {"agree": 1, "disagree": 0}, "mean_difference": 0.085, "mean_absolute_difference_as_percent_of_the_mean_size": 24.3, "mean_absolute_difference_in_changes_between_members_as_percent_of_their_mean_size": 31.8}, "RPBE against r²SCAN+rVV10": {"on_each_member's_sign": {"agree": 2, "disagree": 0}, "on_each_pair's_order": {"agree": 1, "disagree": 0}, "mean_difference": 0.085, "mean_absolute_difference_as_percent_of_the_mean_size": 24.3, "mean_absolute_difference_in_changes_between_members_as_percent_of_their_mean_size": 40.9}}}]}